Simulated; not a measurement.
{"formula": "La3Mg3IrAu2", "space_group": "P-62m", "property": "electric field gradients and quadrupole couplings", "method": {"name": "r²SCAN", "program": "dft", "known_error": "These runs use's own PAW data, which differ from the ground state's."}, "notes": ["The gradients are for atoms at rest. Vzz is the tensor's principal value of largest size. A coupling is the size of eQVzz/h, for the isotope's tabulated quadrupole moment Q (Stone, IAEA, INDC(NDS)-0833, 2021).", "Spin–orbit coupling is left out, which can move the gradients at and beside Ir and Au. In our tests it moved some heavy elements' by next to nothing, and Bi's in Bi₂Se₃ by over half."], "caution": "Some of these results are doubtful; see the notes after them.", "values": {"sites": {"La": {"Vzz_1e21_V_per_m2": -3.75, "asymmetry": 0.54, "isotope": "139La", "quadrupole_coupling_size_MHz": 18.7, "highest_NQR_line_MHz": 3.88}, "Mg": {"Vzz_1e21_V_per_m2": 1.1, "asymmetry": 0.45, "isotope": "25Mg", "quadrupole_coupling_size_MHz": 5.28, "highest_NQR_line_MHz": 1.53}, "Ir": {"Vzz_1e21_V_per_m2": -10.9, "asymmetry": 0.0, "isotope": "191Ir", "quadrupole_coupling_size_MHz": 214, "highest_NQR_line_MHz": 107}, "Au": {"Vzz_1e21_V_per_m2": 22.1, "asymmetry": 0.0, "Vzz_axis": "along c", "isotope": "197Au", "quadrupole_coupling_size_MHz": 292, "highest_NQR_line_MHz": 146}}}, "structure": {"cell": {"a": 7.632, "c": 4.383}, "sites": [["La", "3f", 0.3975, 0, 0], ["Mg", "3g", 0.7704, 0, 0.5], ["Ir", "1a", 0, 0, 0], ["Au", "2d", "1/3", "2/3", 0.5]], "relaxed_in": "r²SCAN", "starting_structure": "a calculated one from the Open Quantum Materials Database"}, "ground_state": {"method": "r²SCAN", "program": "dft", "energy_above_hull_meV_per_atom": 26, "magnetic_order": "none"}, "notes_on_the_results": {"notes": ["By Löwdin's projections in the DFT code, Au's d orbitals hold 9.62 electrons, and dxy + dx²−y² − (dxz + dyz)/2 − dz² is +0.04, with z along the axis of Vzz. These counts move charge from anions to cations, so they compare only between sites with like neighbours, and to about 0.03 electron. A positive imbalance makes Vzz more positive, but uneven p orbitals, which aren't counted, often outweigh it.", "The gradient at Au is less sure than the known error says. Those of linear gold(I) were 11 to 38% too small, and those of square-planar gold(III) up to 1.9 mm/s off, most of all where the measured one is near zero.", "The gradient at Ir is less sure than the known error says.", "At La, Mg and Ir, a coarser mesh of k-points may change the gradient by up to a quarter, or by 0.04 × 10²¹ V/m² where it is small."]}, "run_times": {"this_property": ["r²SCAN single point with electric field gradients (9 atoms, 2,299 k-points): 93 s on 4 vCPUs (Intel Xeon).", "r²SCAN single point with electric field gradients on a coarser k-mesh as a check (9 atoms, 1,215 k-points): 72 s on 4 vCPUs (Intel Xeon).", "r²SCAN single point (9 atoms, 539 k-points): 67 s on 4 vCPUs (Intel Xeon).", "Together these used 15 vCPU-minutes."]}}